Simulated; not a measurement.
{"formula": "MgCdSe2", "space_group": "Cm", "property": "Pockels effect", "method": {"name": "r²SCAN perturbation theory for χ⁽²⁾, the Raman tensors and the Born charges, and r²SCAN+rVV10 finite displacements for the vibrations at Γ, in a clamped cell at 0 K and at low optical frequency", "program": "The DFT code, with our own scripts for combining those by Veithen, Gonze and Ghosez's formula", "known_error": "In our tests on ten bulk crystals with gaps over 1.5 eV in r²SCAN, a main entry was typically 16% from the measured one and 0.6 to 1.3 times it, but three or four times off against films of AlN and GaN, and other entries were rougher."}, "notes": ["r is in Voigt's notation, with x along a, y along b and z normal to both. Symmetry gives the entries that aren't listed, and all change sign in the inverted crystal.", "Each largest value is over all polarisations of the light and directions of the field. The field's sense, which isn't given, is the one that makes r positive, and its parts' signs follow that.", "A field E changes the refractive index n by −n³rE/2.", "A direction in square brackets is a lattice vector's.", "The electrons' and the ions' parts are given for the six largest entries only.", "The remaining notes are on the crystal's structure and ground state.", "The gap in r²SCAN+rVV10 is typically 20 to 30% too narrow, by our tests."], "structure": {"cell": {"a": 15.682, "b": 4.265, "c": 7.363, "beta": 117.87}, "sites": [["Mg", "2a", 0, 0, 0], ["Mg", "2a", 0.2528, 0, 0.5879], ["Cd", "2a", 0.5027, 0, 0.5003], ["Cd", "2a", 0.7496, 0, 0.081], ["Se", "2a", 0.0674, 0, 0.392], ["Se", "2a", 0.3123, 0, 0.3175], ["Se", "2a", 0.5588, 0, 0.899], ["Se", "2a", 0.814, 0, 0.8071]], "relaxed_in": "r²SCAN+rVV10", "starting_structure": "a calculated one from the Alexandria database"}, "values": {"largest_r_pm_per_V": 2.07, "largest_n3r_pm_per_V": 24.6, "largest_n3r_over_the_permittivity_along_the_field_pm_per_V": 2.97, "of_the_largest_r": {"light_polarised": "along [101]", "field": "along [101]", "electrons_part_pm_per_V": 1.8, "ions_part_pm_per_V": 0.26, "clamped_permittivity_along_the_field": 8.28, "vibrations_that_give_most": [{"frequency_cm-1": 53, "part_pm_per_V": 0.47, "kinetic_energy": "54% on Se, 31% on Cd and 15% on Mg"}, {"frequency_cm-1": 273, "part_pm_per_V": -0.18, "kinetic_energy": "77% on Mg and 23% on Se"}, {"frequency_cm-1": 54, "part_pm_per_V": 0.12, "kinetic_energy": "52% on Se, 35% on Cd and 13% on Mg"}]}, "r_pm_per_V": {"r13": 1.35, "r51": 1.29, "r33": -1.07, "r62": -0.92, "r21": -0.92, "r11": 0.92, "r23": -0.66, "r42": -0.55, "r53": 0.2, "r31": 0.17}, "electrons_parts_pm_per_V": {"r13": 1.15, "r51": 1.15, "r33": -0.74, "r62": -0.79, "r21": -0.81, "r11": 0.78}, "ions_parts_pm_per_V": {"r13": 0.2, "r51": 0.13, "r33": -0.33, "r62": -0.13, "r21": -0.11, "r11": 0.14}, "refractive_indices_for_light_polarised": {"at θ = 37° from z and φ = 180° from x": 2.255, "along b": 2.264, "at θ = 53° from z and φ = 0° from x": 2.283}}, "ground_state": {"method": "r²SCAN+rVV10", "program": "dft", "energy_above_hull_meV_per_atom": 12, "magnetic_order": "none"}, "notes_on_the_results": {"notes": ["The electrons' response keeps r²SCAN's own gap, which is about 2.1 eV on its k-mesh, though a mesh can miss the band edges. The cell is clamped, as above its acoustic resonances, so the part that a piezoelectric strain adds is left out.", "The product n³r is largest for about the same light and field as r.", "The ratio of n³r to the clamped permittivity along the field is largest for about the same light and field as r."]}, "run_times": {"this_property": ["r²SCAN DFPT Raman tensors and χ⁽²⁾ with their ground state (8 atoms, 108 k-points, 405-point k-mesh for the density and further k-points of its own for the field's response): 4.0 min on 16 vCPUs (AMD EPYC).", "r²SCAN+rVV10 finite-difference Γ-point phonons with their ground state (8 atoms, 64 k-points): 92 s on 16 vCPUs (AMD EPYC).", "r²SCAN DFPT permittivity and Born charges with their ground state (8 atoms, 64 k-points, 200-point k-mesh for the density and further k-points of its own for the field's response): 61 s on 16 vCPUs (AMD EPYC).", "Together these used 1.8 vCPU-hours."]}}